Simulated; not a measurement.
{"formula": "C7H8ClN3O4", "space_group": "Cc", "property": "band gap", "method": {"name": "HSE06, without phonons or spin–orbit coupling, but for the values that name the coupling", "program": "dft", "known_error": ""}, "notes": ["Coordinates of k are in the reciprocal axes of the conventional cell."], "values": {"band_gap_eV": 3.1, "gap_type": "direct", "valence_top_at": "zone-boundary point k = (0.5, 0.5, 0)", "conduction_bottom_at": "zone-boundary point k = (0.5, 0.5, 0)", "least_direct_gap_eV": 3.1, "band_gap_with_spin_orbit_eV": 3.1}, "structure": {"cell": {"a": 4.767, "b": 21.491, "c": 9.138, "beta": 102.88}, "sites": [["C", "4a", 0, 0.0632, 0], ["C", "4a", 0.0443, 0.1087, 0.1125], ["C", "4a", 0.1152, 0.3414, 0.4755], ["C", "4a", 0.2043, 0.376, 0.9916], ["C", "4a", 0.2582, 0.4341, 0.3834], ["C", "4a", 0.351, 0.3436, 0.6012], ["C", "4a", 0.4475, 0.3573, 0.1205], ["H", "4a", 0.0891, 0.4158, 0.0237], ["H", "4a", 0.2298, 0.1058, 0.205], ["H", "4a", 0.2146, 0.4698, 0.2979], ["H", "4a", 0.2604, 0.205, 0.8627], ["H", "4a", 0.2989, 0.1066, 0.7494], ["H", "4a", 0.2935, 0.3899, 0.8964], ["H", "4a", 0.3791, 0.3064, 0.6834], ["H", "4a", 0.4353, 0.2386, 0.0339], ["O", "4a", 0.1155, 0.0953, 0.6637], ["O", "4a", 0.1628, 0.0232, 0.3977], ["O", "4a", 0.4265, 0.0153, 0.1023], ["O", "4a", 0.4799, 0.3052, 0.1763], ["N", "4a", 0.0712, 0.3876, 0.3711], ["N", "4a", 0.207, 0.0152, 0.0006], ["N", "4a", 0.4283, 0.2054, 0.9538], ["Cl", "4a", 0.4512, 0.185, 0.433]], "relaxed_in": "r²SCAN+rVV10", "starting_structure": "a measured one from the Crystallography Open Database"}, "ground_state": {"method": "r²SCAN+rVV10", "program": "dft", "energy_above_hull_meV_per_atom": 340, "band_gap_eV": 2.35, "magnetic_order": "none"}, "notes_on_the_results": {"notes": ["Spin–orbit coupling doesn't change the gap in r²SCAN on this structure, and so is taken not to change HSE06's."]}, "run_times": {"this_property": ["HSE06 single point with band energies (46 atoms, 24 k-points, bands at 3 k-points): 39 s on 16 vCPUs (AMD EPYC).", "r²SCAN single point, 2 runs (46 atoms): 8 s (24 k-points) and 17 s (108 k-points) on 16 vCPUs.", "r²SCAN single point with band energies, 3 runs (46 atoms, 24 k-points): from 8 s (bands at 15 k-points) to 19 s (bands at 82 k-points) on 16 vCPUs (AMD EPYC), summing to 39 s.", "r²SCAN+SOC single point with band energies (46 atoms, 24 k-points, with a search for the band edges over many further k-points): 78 s on 16 vCPUs (AMD EPYC).", "Together these used 48 vCPU-minutes.", "Of these, the runs added for a study of the band edges with spin–orbit coupling (methods run: r²SCAN, r²SCAN+SOC) used 38 vCPU-minutes.", "A calculation may also rest on runs that weren't added for it."]}}